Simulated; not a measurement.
{"material": "TaB₂ on Si(001)", "family": "metallic compounds on silicon and germanium", "design": {"semiconductor": "Si", "face": "(001)", "contact": "TaB2"}, "name": "TaB₂ on Si(001)", "semiconductor": "Si", "semiconductor_face": "(001)", "contact": "TaB2", "contact_structure": "AlB₂ type", "contact_space_group": "P6/mmm", "spin": "none, so any magnetic order is left out", "terminating_element": null, "segregated_element": null, "method": "Periodic cells of alternating semiconductor and contact, each with two interfaces and its own orientation of the contact, which takes the strain. The learned potential PET-MAD chose each cell's endings and arrangement. Our DFT code then relaxed all but the semiconductor's middle in r²SCAN (PAW, 480 eV). A barrier joins r²SCAN's Fermi level to the bulk's HSE06 band edges through the electrostatic potential in that middle, with spin–orbit coupling in the valence edge. It and the interface energy are means of the cell's two interfaces. The interface energy is against the bulk semiconductor and the strained contact, whose strain energy is the learned potential's, at the chemical potentials given, which are in the middle of any range that is left free, and against the pure element for any added atoms. That with no reservoir has each cell at the potentials that favour it least, of those that the two crystals allow. A relaxation has settled once its forces are under 0.12 eV/Å and the next step promises under 0.03 eV, or once they are under 0.35 eV/Å and two steps have gained under 0.03 eV.", "check_against_measurements": {"summary": "This method failed its comparison with measurements on such contacts. Against published barriers of 12 compound contacts on Si and Ge, half of them sputtered nitrides and most with one reading, it was 0.30 eV off (root mean square). The difference between two contacts was 0.36 eV off, which is worse than the 0.26 eV of predicting none, and had the right sign in only 7 of 18 pairs that differ by 0.2 eV or more. Three of the nitrides, including the worst miss, had an amorphous layer at the interface, which the calculation lacks, but it fails without them too. SiGe and interface energies are unchecked. So these values are this method's, and aren't known to be a real contact's.", "properties": {}}, "notes": ["every interface is clean and at 0 K; the search lets the outer 3 to 4 Å of each crystal mix, which for a reactive metal can take up most or all of the contact, as that may be only 11 Å thick", "the search is short and can miss the lowest arrangement, and the barriers have no image lowering or band bending", "the k-mesh is shifted to leave out the zone's centre, so states at a band's very edge aren't sampled; a negative barrier means that the Fermi level lies in the band, and its size is rough", "VASP supplied the band edges' small steps from the k-mesh to the true extrema, and the spin–orbit shift"], "electron_barrier_eV": 0.44, "hole_barrier_eV": 0.67, "hse06_band_gap_eV": 1.12, "interface_energy_J_per_m2": 1.46, "interface_energy_with_no_reservoir_J_per_m2": 2.29, "values_are": "means over the cells", "cells_without_a_result": 0, "barrier_standard_error_eV": 0.08, "barrier_standard_error_is": "from the 0.14 eV by which such a contact's cells usually scatter", "chemical_potentials_against_the_elements_eV": {"Si": 0.0, "Ta": -1.02, "B": -0.51}, "cells": [{"contact_face": "(0001)", "contact_strains_percent": [1.6, -2.2], "area_angstrom2": 74.0, "formula": "B72Si75Ta47", "electron_barrier_eV": 0.48, "hole_barrier_eV": 0.64, "interface_energy_J_per_m2": 1.48, "depth_of_the_deepest_atom_whose_bonding_differs_from_the_bulks_angstrom": 5.4, "k_mesh": [6, 2, 1], "largest_force_eV_per_angstrom": 0.069, "relaxation_settled": true, "thickest_mixed_layer_angstrom": 0.5, "contact_atoms": 119, "contact_atoms_over_3.6_angstrom_from_the_semiconductors": 97, "structure_from_the_learned_potential": {"lattice_angstrom": [[3.846, 3.846, 0.0], [-11.539, 7.693, 0.0], [4.073, -1.892, 35.424]], "species": ["B", "B", "B", "B", "B", "B", "B", "B", "B", "B", "B", "B", "B", "B", "B", "B", "B", "B", "Ta", "Ta", "Ta", "Ta", "Ta", "Ta", "Ta", "Ta", "Ta", "Si", "Si", "Si", "Si", "Si", "Si", "Si", "Si", "Ta", "Si", "Si", "Si", "Si", "Si", "Si", "Si", "Si", "Si", "Si", "Si", "Si", "Si", "Si", "Si", "Si", "Si", "Si", "Si", "Si", "Si", "Si", "Si", "Si", "Si", "Si", "Si", "Si", "Si", "Si", "Si", "Si", "Si", "Si", "Si", "Si", "Si", "Si", "Si", "Si", "Si", "Si", "Si", "Si", "Si", "Si", "Si", "Si", "Si", "Si", "Si", "Si", "Si", "Si", "Si", "Si", "Si", "Si", "Si", "Si", "Ta", "Si", "Si", "Si", "Si", "Si", "Si", "Si", "Ta", "Ta", "Ta", "Ta", "Ta", "Ta", "Ta", "Ta", "Ta", "B", "B", "B", "B", "B", "B", "B", "B", "B", "B", "B", "B", "B", "B", "B", "B", "B", "B", "Ta", "Ta", "Ta", "Ta", "Ta", "Ta", "Ta", "Ta", "Ta", "B", "B", "B", "B", "B", "B", "B", "B", "B", "B", "B", "B", "B", "B", "B", "B", "B", "B", "Ta", "Ta", "Ta", "Ta", "Ta", "Ta", "Ta", "Ta", "Ta", "B", "B", "B", "B", "B", "B", "B", "B", "B", "B", "B", "B", "B", "B", "B", "B", "B", "B", "Ta", "Ta", "Ta", "Ta", "Ta", "Ta", "Ta", "Ta", "Ta"], "cartesian_positions_angstrom": [[-2.677, 6.767, -12.883], [-0.532, 4.629, -12.875], [-3.511, 3.79, -12.87], [-5.224, 4.22, -12.864], [-2.238, 5.067, -12.86], [-3.075, 2.081, -12.853], [-6.532, 9.317, -12.83], [1.598, 2.491, -12.836], [-5.673, 5.91, -12.833], [2.89, 3.781, -12.833], [-7.379, 6.328, -12.834], [-10.809, 7.197, -12.826], [-1.382, 1.651, -12.834], [-0.106, 2.926, -12.834], [-7.816, 8.038, -12.825], [-9.528, 8.481, -12.82], [-4.387, 7.191, -12.822], [-4.822, 8.887, -12.803], [-0.951, 6.36, -11.366], [1.167, 4.217, -11.312], [-9.106, 6.736, -11.293], [-3.937, 5.502, -11.258], [-8.237, 9.754, -11.254], [-1.813, 3.389, -11.257], [-6.912, 4.583, -11.274], [-6.135, 7.573, -11.24], [0.294, 1.243, -11.189], [-0.232, 5.013, -9.26], [-7.624, 6.182, -9.335], [-2.464, 6.268, -9.206], [-7.696, 11.224, -9.218], [-6.017, 9.521, -8.972], [-5.354, 5.949, -9.048], [-1.721, 1.733, -9.072], [1.831, 1.852, -9.054], [-3.837, 3.828, -8.889], [-1.57, 3.759, -7.793], [-5.796, 7.7, -7.526], [1.99, 3.74, -7.5], [-9.668, 7.728, -7.476], [-5.917, 4.035, -7.477], [3.852, 3.851, -6.064], [-3.919, 7.734, -6.098], [-7.708, 7.675, -6.142], [0.043, 3.825, -6.108], [-3.855, 3.828, -6.19], [0.0, 1.923, -4.76], [-7.693, 5.77, -4.76], [-7.693, 9.616, -4.76], [0.0, 5.77, -4.76], [-3.846, 5.77, -4.76], [-5.77, 9.616, -3.4], [-1.923, 5.77, -3.4], [-5.77, 5.77, -3.4], [1.923, 1.923, -3.4], [-1.923, 1.923, -3.4], [-9.616, 7.693, -2.04], [-1.923, 7.693, -2.04], [-5.77, 7.693, -2.04], [1.923, 3.846, -2.04], [-1.923, 3.846, -2.04], [-3.846, 7.693, -0.68], [0.0, 3.846, -0.68], [-3.846, 3.846, -0.68], [-7.693, 7.693, -0.68], [3.846, 3.846, -0.68], [-7.693, 5.77, 0.68], [0.0, 5.77, 0.68], [-3.846, 5.77, 0.68], [-7.693, 9.616, 0.68], [0.0, 1.923, 0.68], [-1.923, 5.77, 2.04], [1.923, 1.923, 2.04], [-1.923, 1.923, 2.04], [-5.77, 5.77, 2.04], [-5.77, 9.616, 2.04], [-1.923, 7.693, 3.4], [1.923, 3.846, 3.4], [-1.923, 3.846, 3.4], [-5.77, 7.693, 3.4], [-9.616, 7.693, 3.4], [0.0, 3.846, 4.76], [-7.693, 7.693, 4.76], [3.846, 3.846, 4.76], [-3.846, 3.846, 4.76], [-3.846, 7.693, 4.76], [-0.022, 5.792, 6.143], [-7.808, 9.614, 6.165], [-0.01, 1.916, 6.07], [-3.698, 5.747, 6.1], [-7.708, 5.77, 6.113], [-5.652, 5.63, 7.284], [-1.907, 1.878, 7.401], [1.79, 1.953, 7.589], [-1.892, 5.621, 7.63], [-6.255, 9.779, 7.939], [-7.713, 5.678, 8.716], [1.773, 3.921, 8.908], [-1.382, 3.605, 8.923], [-7.926, 8.312, 9.0], [-5.567, 7.406, 8.951], [-10.805, 7.957, 9.007], [-2.275, 7.52, 8.974], [-3.674, 4.233, 9.09], [-6.301, 9.96, 10.94], [-2.045, 5.718, 11.026], [0.132, 3.616, 11.023], [-9.308, 9.133, 11.062], [-2.854, 2.755, 11.074], [-5.036, 4.904, 11.084], [-4.133, 7.875, 11.06], [-0.728, 0.589, 11.084], [-7.128, 7.013, 11.123], [-4.588, 3.164, 12.6], [-7.998, 10.424, 12.597], [-8.876, 7.43, 12.604], [-0.31, 5.302, 12.602], [-10.563, 7.849, 12.616], [-3.726, 6.158, 12.619], [-1.589, 4.021, 12.615], [-3.294, 4.45, 12.627], [-1.156, 2.318, 12.622], [-7.574, 8.733, 12.63], [0.54, 1.884, 12.626], [1.398, 4.871, 12.626], [-8.444, 5.73, 12.631], [-5.866, 8.304, 12.629], [1.827, 3.166, 12.628], [-2.441, 7.434, 12.637], [-6.729, 5.298, 12.662], [-5.428, 6.598, 12.665], [-0.733, 0.595, 14.27], [-9.287, 9.147, 14.264], [-2.874, 2.738, 14.263], [0.116, 3.596, 14.273], [-5.003, 4.868, 14.277], [-2.014, 5.726, 14.258], [-7.156, 7.019, 14.278], [-4.154, 7.865, 14.284], [-6.297, 10.004, 14.281], [-10.567, 7.871, 15.937], [-7.577, 8.722, 15.94], [-1.165, 2.311, 15.934], [1.827, 3.166, 15.936], [-3.298, 4.447, 15.936], [-0.308, 5.304, 15.935], [-5.438, 6.583, 15.939], [-2.443, 7.438, 15.937], [-8.428, 5.731, 15.939], [-8.007, 10.431, 15.938], [-8.859, 7.441, 15.941], [1.4, 4.876, 15.935], [0.544, 1.884, 15.936], [-4.582, 3.162, 15.937], [-1.593, 4.019, 15.936], [-6.72, 5.302, 15.94], [-3.727, 6.154, 15.937], [-5.868, 8.291, 15.941], [-0.736, 0.603, 17.599], [-9.284, 9.15, 17.604], [-2.876, 2.74, 17.602], [0.116, 3.595, 17.602], [-5.01, 4.872, 17.599], [-2.021, 5.729, 17.602], [-7.147, 7.01, 17.607], [-4.154, 7.863, 17.599], [-6.292, 10.003, 17.594], [-10.562, 7.867, 19.261], [-7.569, 8.724, 19.265], [-1.167, 2.314, 19.264], [1.83, 3.17, 19.263], [-3.306, 4.449, 19.274], [-0.313, 5.307, 19.269], [-5.436, 6.581, 19.272], [-2.448, 7.436, 19.274], [-8.428, 5.727, 19.266], [-7.998, 10.432, 19.263], [-8.856, 7.437, 19.265], [1.398, 4.879, 19.264], [0.545, 1.885, 19.263], [-4.589, 3.166, 19.273], [-1.598, 4.022, 19.269], [-6.721, 5.297, 19.272], [-3.731, 6.154, 19.275], [-5.863, 8.292, 19.266], [-0.728, 0.605, 20.92], [-9.276, 9.149, 20.924], [-2.882, 2.741, 20.941], [0.114, 3.6, 20.92], [-5.02, 4.868, 20.95], [-2.023, 5.725, 20.954], [-7.149, 7.013, 20.932], [-4.159, 7.861, 20.943], [-6.282, 10.002, 20.933]]}, "structure_relaxed_in_r2scan": {"lattice_angstrom": [[3.846, 3.846, 0.0], [-11.539, 7.693, 0.0], [4.313, -1.802, 35.48]], "species": ["B", "B", "B", "B", "B", "B", "B", "B", "B", "B", "B", "B", "B", "B", "B", "B", "B", "B", "Ta", "Ta", "Ta", "Ta", "Ta", "Ta", "Ta", "Ta", "Ta", "Si", "Si", "Si", "Si", "Si", "Si", "Si", "Si", "Ta", "Si", "Si", "Si", "Si", "Si", "Si", "Si", "Si", "Si", "Si", "Si", "Si", "Si", "Si", "Si", "Si", "Si", "Si", "Si", "Si", "Si", "Si", "Si", "Si", "Si", "Si", "Si", "Si", "Si", "Si", "Si", "Si", "Si", "Si", "Si", "Si", "Si", "Si", "Si", "Si", "Si", "Si", "Si", "Si", "Si", "Si", "Si", "Si", "Si", "Si", "Si", "Si", "Si", "Si", "Si", "Si", "Si", "Si", "Si", "Si", "Ta", "Si", "Si", "Si", "Si", "Si", "Si", "Si", "Ta", "Ta", "Ta", "Ta", "Ta", "Ta", "Ta", "Ta", "Ta", "B", "B", "B", "B", "B", "B", "B", "B", "B", "B", "B", "B", "B", "B", "B", "B", "B", "B", "Ta", "Ta", "Ta", "Ta", "Ta", "Ta", "Ta", "Ta", "Ta", "B", "B", "B", "B", "B", "B", "B", "B", "B", "B", "B", "B", "B", "B", "B", "B", "B", "B", "Ta", "Ta", "Ta", "Ta", "Ta", "Ta", "Ta", "Ta", "Ta", "B", "B", "B", "B", "B", "B", "B", "B", "B", "B", "B", "B", "B", "B", "B", "B", "B", "B", "Ta", "Ta", "Ta", "Ta", "Ta", "Ta", "Ta", "Ta", "Ta"], "cartesian_positions_angstrom": [[-2.918, 6.674, -12.898], [-0.767, 4.518, -12.91], [-3.764, 3.683, -12.907], [-5.482, 4.116, -12.894], [-2.48, 4.966, -12.906], [-3.318, 1.967, -12.912], [-6.769, 9.215, -12.95], [1.358, 2.374, -12.898], [-5.909, 5.796, -12.91], [2.657, 3.674, -12.905], [-7.617, 6.214, -12.949], [-11.063, 7.092, -12.936], [-1.614, 1.525, -12.887], [-0.335, 2.809, -12.887], [-8.059, 7.929, -12.948], [-9.77, 8.375, -12.916], [-4.61, 7.089, -12.888], [-5.049, 8.783, -12.935], [-1.188, 6.252, -11.395], [0.941, 4.098, -11.358], [-9.369, 6.632, -11.436], [-4.184, 5.371, -11.293], [-8.485, 9.64, -11.374], [-2.066, 3.242, -11.36], [-7.218, 4.56, -11.277], [-6.357, 7.477, -11.391], [0.089, 1.105, -11.192], [-0.256, 4.965, -9.282], [-7.84, 6.847, -9.339], [-2.564, 6.044, -9.185], [-7.218, 10.801, -9.359], [-5.471, 8.824, -9.386], [-5.684, 5.703, -9.116], [-1.772, 1.785, -9.124], [1.891, 2.015, -9.028], [-3.824, 3.693, -8.887], [-1.65, 3.873, -7.658], [-5.771, 7.511, -7.486], [2.014, 3.866, -7.506], [-9.629, 7.818, -7.546], [-5.928, 3.818, -7.483], [3.894, 3.871, -6.094], [-3.914, 7.705, -6.076], [-7.722, 7.699, -6.141], [0.084, 3.838, -6.102], [-3.851, 3.832, -6.169], [0.0, 1.923, -4.76], [-7.693, 5.77, -4.76], [-7.693, 9.616, -4.76], [0.0, 5.77, -4.76], [-3.846, 5.77, -4.76], [-5.77, 9.616, -3.4], [-1.923, 5.77, -3.4], [-5.77, 5.77, -3.4], [1.923, 1.923, -3.4], [-1.923, 1.923, -3.4], [-9.616, 7.693, -2.04], [-1.923, 7.693, -2.04], [-5.77, 7.693, -2.04], [1.923, 3.846, -2.04], [-1.923, 3.846, -2.04], [-3.846, 7.693, -0.68], [0.0, 3.846, -0.68], [-3.846, 3.846, -0.68], [-7.693, 7.693, -0.68], [3.846, 3.846, -0.68], [-7.693, 5.77, 0.68], [0.0, 5.77, 0.68], [-3.846, 5.77, 0.68], [-7.693, 9.616, 0.68], [0.0, 1.923, 0.68], [-1.923, 5.77, 2.04], [1.923, 1.923, 2.04], [-1.923, 1.923, 2.04], [-5.77, 5.77, 2.04], [-5.77, 9.616, 2.04], [-1.923, 7.693, 3.4], [1.923, 3.846, 3.4], [-1.923, 3.846, 3.4], [-5.77, 7.693, 3.4], [-9.616, 7.693, 3.4], [0.0, 3.846, 4.76], [-7.693, 7.693, 4.76], [3.846, 3.846, 4.76], [-3.846, 3.846, 4.76], [-3.846, 7.693, 4.76], [-0.023, 5.792, 6.152], [-7.802, 9.614, 6.174], [-0.04, 1.915, 6.048], [-3.702, 5.753, 6.12], [-7.698, 5.778, 6.085], [-5.671, 5.701, 7.254], [-1.915, 1.862, 7.404], [1.767, 1.925, 7.538], [-1.889, 5.63, 7.666], [-6.267, 9.774, 7.973], [-7.713, 5.671, 8.703], [1.761, 3.88, 8.885], [-1.346, 3.576, 8.927], [-7.939, 8.303, 9.03], [-5.6, 7.462, 8.972], [-10.827, 8.001, 9.027], [-2.254, 7.564, 8.978], [-3.703, 4.191, 9.058], [-6.336, 9.921, 10.883], [-2.025, 5.712, 11.019], [0.144, 3.612, 11.024], [-9.313, 9.096, 11.081], [-2.848, 2.759, 11.072], [-5.016, 4.864, 11.096], [-4.129, 7.863, 11.078], [-0.75, 0.551, 11.097], [-7.129, 6.994, 11.138], [-4.581, 3.142, 12.607], [-8.0, 10.406, 12.603], [-8.88, 7.409, 12.607], [-0.304, 5.285, 12.601], [-10.567, 7.828, 12.616], [-3.715, 6.135, 12.616], [-1.586, 4.003, 12.617], [-3.28, 4.438, 12.631], [-1.155, 2.301, 12.618], [-7.573, 8.716, 12.632], [0.533, 1.861, 12.623], [1.395, 4.85, 12.631], [-8.446, 5.708, 12.62], [-5.864, 8.285, 12.631], [1.827, 3.145, 12.635], [-2.43, 7.416, 12.644], [-6.726, 5.277, 12.657], [-5.425, 6.576, 12.658], [-0.735, 0.584, 14.303], [-9.286, 9.131, 14.292], [-2.873, 2.722, 14.291], [0.116, 3.572, 14.303], [-5.005, 4.853, 14.295], [-2.009, 5.708, 14.288], [-7.154, 6.994, 14.294], [-4.149, 7.847, 14.298], [-6.294, 9.984, 14.304], [-10.563, 7.852, 15.935], [-7.574, 8.703, 15.941], [-1.162, 2.292, 15.941], [1.831, 3.148, 15.937], [-3.296, 4.429, 15.934], [-0.306, 5.285, 15.937], [-5.436, 6.565, 15.936], [-2.443, 7.422, 15.936], [-8.427, 5.714, 15.936], [-8.006, 10.412, 15.936], [-8.857, 7.423, 15.936], [1.4, 4.856, 15.938], [0.543, 1.864, 15.934], [-4.582, 3.145, 15.939], [-1.594, 4.0, 15.939], [-6.719, 5.283, 15.946], [-3.726, 6.135, 15.938], [-5.867, 8.271, 15.944], [-0.732, 0.581, 17.591], [-9.287, 9.135, 17.589], [-2.87, 2.713, 17.598], [0.118, 3.575, 17.594], [-5.008, 4.857, 17.6], [-2.015, 5.711, 17.599], [-7.152, 6.992, 17.61], [-4.156, 7.847, 17.599], [-6.286, 9.989, 17.583], [-10.562, 7.854, 19.26], [-7.574, 8.716, 19.254], [-1.159, 2.293, 19.254], [1.835, 3.148, 19.257], [-3.298, 4.43, 19.247], [-0.304, 5.284, 19.253], [-5.436, 6.567, 19.248], [-2.445, 7.42, 19.247], [-8.432, 5.715, 19.251], [-8.002, 10.415, 19.259], [-8.865, 7.424, 19.26], [1.404, 4.851, 19.256], [0.548, 1.862, 19.26], [-4.582, 3.146, 19.257], [-1.591, 3.996, 19.259], [-6.725, 5.28, 19.25], [-3.728, 6.137, 19.249], [-5.871, 8.279, 19.25], [-0.729, 0.594, 20.909], [-9.275, 9.139, 20.916], [-2.873, 2.714, 20.891], [0.125, 3.576, 20.901], [-5.021, 4.857, 20.88], [-2.014, 5.706, 20.887], [-7.149, 6.998, 20.879], [-4.162, 7.845, 20.871], [-6.292, 9.987, 20.9]]}}, {"contact_face": "(11-20)", "contact_strains_percent": [1.6, -1.3], "area_angstrom2": 88.8, "formula": "B88Si103Ta48", "electron_barrier_eV": 0.36, "hole_barrier_eV": 0.76, "interface_energy_J_per_m2": 1.75, "k_mesh": [6, 2, 1], "largest_force_eV_per_angstrom": 0.098, "relaxation_settled": true, "thickest_mixed_layer_angstrom": 0.4, "contact_atoms": 136, "contact_atoms_over_3.6_angstrom_from_the_semiconductors": 94, "structure_from_the_learned_potential": {"lattice_angstrom": [[3.846, 3.846, 0.0], [-11.539, 11.539, 0.0], [4.083, -0.439, 37.754]], "species": ["Ta", "Ta", "Ta", "Ta", "Ta", "B", "B", "B", "B", "B", "B", "B", "B", "B", "B", "Ta", "Ta", "B", "B", "B", "B", "B", "B", "B", "B", "B", "B", "Ta", "Ta", "Ta", "Ta", "Ta", "Ta", "B", "B", "B", "B", "Ta", "B", "B", "Ta", "B", "B", "B", "B", "Ta", "Ta", "Si", "Si", "Si", "Si", "Si", "Si", "Si", "Si", "Si", "Si", "Si", "Si", "Si", "Si", "Si", "Si", "Si", "Si", "Si", "Si", "Si", "Si", "Si", "Si", "Si", "Si", "Si", "Si", "Si", "Si", "Si", "Si", "Si", "Si", "Si", "Si", "Si", "Si", "Si", "Si", "Si", "Si", "Si", "Si", "Si", "Si", "Si", "Si", "Si", "Si", "Si", "Si", "Si", "Si", "Si", "Si", "Si", "Si", "Si", "Si", "Si", "Si", "Si", "Si", "Si", "Si", "Si", "Si", "Si", "Si", "Si", "Si", "Si", "Si", "Si", "Si", "Si", "Si", "Si", "Si", "Si", "Si", "Si", "Si", "Si", "Si", "Si", "Si", "Si", "Si", "Si", "Si", "Si", "Si", "Si", "Si", "Si", "Si", "Si", "Si", "Si", "Si", "Ta", "Si", "B", "B", "B", "B", "Ta", "B", "B", "B", "B", "Ta", "Ta", "Ta", "Ta", "Ta", "B", "B", "B", "Ta", "B", "B", "B", "B", "B", "Ta", "Ta", "B", "B", "Ta", "B", "B", "B", "B", "B", "B", "B", "B", "B", "B", "Ta", "Ta", "Ta", "Ta", "Ta", "Ta", "Ta", "Ta", "Ta", "Ta", "B", "B", "B", "B", "B", "B", "B", "B", "B", "B", "Ta", "Ta", "Ta", "Ta", "Ta", "B", "B", "B", "B", "B", "B", "B", "B", "B", "B", "Ta", "Ta", "Ta", "Ta", "Ta", "B", "B", "B", "B", "B", "B", "B", "B", "B", "B"], "cartesian_positions_angstrom": [[-3.834, 3.857, -15.066], [2.313, 5.388, -15.072], [-6.135, 6.174, -15.072], [-8.439, 8.473, -15.071], [-6.927, 14.633, -15.07], [-1.403, 3.979, -15.081], [-2.419, 7.581, -15.08], [-6.008, 8.605, -15.082], [2.182, 2.958, -15.082], [-3.705, 6.295, -15.071], [-0.118, 5.264, -15.07], [-4.719, 9.89, -15.075], [0.893, 1.673, -15.077], [-8.326, 10.908, -15.068], [-7.042, 12.197, -15.068], [0.382, 3.465, -13.563], [-4.209, 8.098, -13.564], [-1.789, 8.237, -13.528], [-2.035, 3.325, -13.528], [-8.966, 10.268, -13.526], [-6.4, 12.837, -13.526], [-4.352, 5.675, -13.514], [0.529, 5.888, -13.513], [-6.626, 7.958, -13.515], [2.8, 3.605, -13.515], [0.235, 1.048, -13.507], [-4.06, 10.516, -13.508], [-1.911, 5.78, -13.517], [-6.507, 10.397, -13.518], [-8.858, 12.707, -13.517], [-3.836, 3.858, -12.078], [-8.412, 8.492, -12.068], [-6.955, 14.612, -12.066], [-7.068, 12.199, -11.995], [-8.297, 10.909, -11.995], [-2.435, 7.609, -11.995], [-1.388, 3.953, -11.993], [-6.129, 6.17, -11.979], [2.13, 2.961, -11.995], [-5.954, 8.601, -11.995], [2.305, 5.394, -11.976], [-0.178, 5.238, -11.963], [-3.649, 6.328, -11.962], [0.936, 1.673, -11.966], [-4.763, 9.893, -11.967], [0.39, 3.45, -10.576], [-4.206, 8.121, -10.576], [-0.029, 6.084, -10.098], [-3.809, 5.482, -10.096], [-4.163, 10.749, -10.116], [0.329, 0.824, -10.111], [-7.472, 12.858, -10.039], [-7.896, 10.243, -10.037], [-1.761, 1.915, -9.064], [-2.079, 9.625, -9.063], [-9.473, 13.398, -8.877], [-5.893, 9.698, -8.882], [-1.917, 5.772, -8.765], [-9.61, 9.624, -8.602], [1.931, 3.87, -7.602], [-5.772, 7.68, -7.609], [-1.87, 3.795, -7.519], [-1.97, 7.745, -7.514], [-5.711, 11.507, -7.353], [-9.669, 11.584, -7.353], [-7.623, 7.682, -6.098], [-7.69, 11.54, -6.08], [-3.843, 3.846, -6.164], [-3.878, 7.699, -6.15], [-11.604, 11.553, -6.097], [0.034, 3.84, -6.149], [-7.693, 9.616, -4.76], [-7.693, 13.462, -4.76], [-3.846, 5.77, -4.76], [-3.846, 9.616, -4.76], [0.0, 1.923, -4.76], [0.0, 5.77, -4.76], [-5.77, 5.77, -3.4], [-5.77, 9.616, -3.4], [-1.923, 1.923, -3.4], [-1.923, 5.77, -3.4], [-9.616, 9.616, -3.4], [-9.616, 13.462, -3.4], [-5.77, 7.693, -2.04], [-5.77, 11.539, -2.04], [-1.923, 3.846, -2.04], [-1.923, 7.693, -2.04], [-9.616, 11.539, -2.04], [1.923, 3.846, -2.04], [-3.846, 3.846, -0.68], [-3.846, 7.693, -0.68], [-11.539, 11.539, -0.68], [0.0, 3.846, -0.68], [-7.693, 7.693, -0.68], [-7.693, 11.539, -0.68], [-3.846, 5.77, 0.68], [-3.846, 9.616, 0.68], [0.0, 1.923, 0.68], [0.0, 5.77, 0.68], [-7.693, 9.616, 0.68], [-7.693, 13.462, 0.68], [-1.923, 1.923, 2.04], [-1.923, 5.77, 2.04], [-9.616, 9.616, 2.04], [-9.616, 13.462, 2.04], [-5.77, 5.77, 2.04], [-5.77, 9.616, 2.04], [-1.923, 3.846, 3.4], [-1.923, 7.693, 3.4], [-9.616, 11.539, 3.4], [1.923, 3.846, 3.4], [-5.77, 7.693, 3.4], [-5.77, 11.539, 3.4], [-11.539, 11.539, 4.76], [0.0, 3.846, 4.76], [-7.693, 7.693, 4.76], [-7.693, 11.539, 4.76], [-3.846, 3.846, 4.76], [-3.846, 7.693, 4.76], [-0.013, 1.936, 6.099], [-0.02, 5.774, 6.149], [-7.66, 9.605, 6.101], [-7.707, 13.462, 6.089], [-3.856, 5.765, 6.168], [-3.833, 9.608, 6.143], [-5.76, 13.443, 7.385], [1.906, 1.978, 7.435], [-1.914, 1.916, 7.475], [-5.758, 9.555, 7.5], [-5.786, 5.788, 7.566], [-1.937, 5.756, 7.563], [-9.638, 11.545, 8.66], [-5.757, 11.524, 8.736], [1.997, 3.864, 8.869], [-1.876, 3.773, 8.897], [-2.0, 7.715, 8.934], [-5.805, 7.697, 9.023], [-7.74, 11.59, 9.954], [-0.013, 7.64, 10.168], [-11.407, 11.47, 10.18], [0.105, 3.726, 10.274], [-7.844, 7.832, 10.304], [-3.902, 7.84, 10.483], [-7.667, 13.342, 11.456], [-8.104, 9.889, 11.468], [-0.175, 5.712, 11.51], [-3.63, 5.7, 11.504], [-5.071, 9.919, 11.528], [0.696, 1.757, 11.53], [-2.438, 9.953, 11.992], [2.157, 5.454, 12.364], [-9.172, 10.256, 13.308], [-6.64, 12.884, 13.314], [-4.493, 5.543, 13.374], [-4.23, 10.519, 13.378], [-4.347, 8.036, 13.398], [-1.934, 8.176, 13.413], [-6.786, 7.86, 13.41], [0.4, 5.907, 13.482], [-2.163, 3.314, 13.484], [0.216, 3.428, 13.492], [-2.002, 5.718, 13.495], [-9.053, 12.681, 13.497], [-6.653, 10.318, 13.509], [-4.768, 12.277, 14.9], [-7.219, 12.159, 14.891], [-8.483, 10.864, 14.902], [-3.847, 6.245, 14.928], [-0.123, 7.658, 14.953], [-4.849, 9.806, 14.929], [2.044, 2.902, 14.931], [-6.147, 8.523, 14.934], [-2.569, 7.526, 14.947], [0.734, 1.622, 14.954], [-7.064, 14.578, 14.978], [-2.427, 9.946, 14.976], [-0.243, 5.21, 14.992], [-1.522, 3.923, 15.001], [2.171, 5.324, 15.015], [-6.564, 12.782, 16.459], [-9.117, 10.222, 16.463], [-4.241, 10.469, 16.481], [-4.487, 5.603, 16.496], [-6.807, 7.908, 16.488], [2.681, 3.532, 16.504], [0.121, 0.982, 16.51], [-1.929, 8.163, 16.508], [0.384, 5.852, 16.516], [-2.176, 3.287, 16.526], [-4.362, 8.03, 16.488], [-6.678, 10.342, 16.477], [-2.056, 5.734, 16.506], [-8.989, 12.649, 16.498], [0.257, 3.414, 16.528], [-4.761, 12.27, 18.009], [-7.06, 14.572, 18.026], [2.18, 5.332, 18.054], [-0.133, 7.654, 18.04], [-2.443, 9.963, 18.042], [-6.167, 8.551, 18.038], [-8.474, 10.854, 18.029], [0.762, 1.616, 18.056], [-1.542, 3.93, 18.063], [-3.854, 6.243, 18.047], [-4.883, 9.832, 18.035], [-7.193, 12.137, 18.028], [2.049, 2.899, 18.054], [-0.26, 5.213, 18.061], [-2.571, 7.526, 18.052], [-6.678, 10.345, 19.578], [-8.982, 12.645, 19.588], [0.254, 3.415, 19.599], [-2.057, 5.731, 19.593], [-4.369, 8.039, 19.586], [-4.244, 10.476, 19.584], [-6.547, 12.775, 19.579], [2.688, 3.541, 19.595], [0.381, 5.854, 19.598], [-1.932, 8.169, 19.59], [-6.811, 7.912, 19.585], [-9.113, 10.208, 19.578], [0.122, 0.976, 19.598], [-2.183, 3.289, 19.597], [-4.496, 5.604, 19.59], [-4.757, 12.264, 21.142], [-7.06, 14.569, 21.128], [2.174, 5.34, 21.146], [-0.132, 7.654, 21.129], [-2.444, 9.965, 21.146], [-6.164, 8.552, 21.134], [-8.473, 10.849, 21.125], [0.761, 1.62, 21.139], [-1.542, 3.932, 21.135], [-3.852, 6.244, 21.132], [-4.886, 9.832, 21.135], [-7.192, 12.134, 21.128], [2.042, 2.901, 21.135], [-0.261, 5.214, 21.139], [-2.571, 7.529, 21.131]]}, "structure_relaxed_in_r2scan": {"lattice_angstrom": [[3.846, 3.846, 0.0], [-11.539, 11.539, 0.0], [4.087, -0.427, 37.76]], "species": ["Ta", "Ta", "Ta", "Ta", "Ta", "B", "B", "B", "B", "B", "B", "B", "B", "B", "B", "Ta", "Ta", "B", "B", "B", "B", "B", "B", "B", "B", "B", "B", "Ta", "Ta", "Ta", "Ta", "Ta", "Ta", "B", "B", "B", "B", "Ta", "B", "B", "Ta", "B", "B", "B", "B", "Ta", "Ta", "Si", "Si", "Si", "Si", "Si", "Si", "Si", "Si", "Si", "Si", "Si", "Si", "Si", "Si", "Si", "Si", "Si", "Si", "Si", "Si", "Si", "Si", "Si", "Si", "Si", "Si", "Si", "Si", "Si", "Si", "Si", "Si", "Si", "Si", "Si", "Si", "Si", "Si", "Si", "Si", "Si", "Si", "Si", "Si", "Si", "Si", "Si", "Si", "Si", "Si", "Si", "Si", "Si", "Si", "Si", "Si", "Si", "Si", "Si", "Si", "Si", "Si", "Si", "Si", "Si", "Si", "Si", "Si", "Si", "Si", "Si", "Si", "Si", "Si", "Si", "Si", "Si", "Si", "Si", "Si", "Si", "Si", "Si", "Si", "Si", "Si", "Si", "Si", "Si", "Si", "Si", "Si", "Si", "Si", "Si", "Si", "Si", "Si", "Si", "Si", "Si", "Si", "Ta", "Si", "B", "B", "B", "B", "Ta", "B", "B", "B", "B", "Ta", "Ta", "Ta", "Ta", "Ta", "B", "B", "B", "Ta", "B", "B", "B", "B", "B", "Ta", "Ta", "B", "B", "Ta", "B", "B", "B", "B", "B", "B", "B", "B", "B", "B", "Ta", "Ta", "Ta", "Ta", "Ta", "Ta", "Ta", "Ta", "Ta", "Ta", "B", "B", "B", "B", "B", "B", "B", "B", "B", "B", "Ta", "Ta", "Ta", "Ta", "Ta", "B", "B", "B", "B", "B", "B", "B", "B", "B", "B", "Ta", "Ta", "Ta", "Ta", "Ta", "B", "B", "B", "B", "B", "B", "B", "B", "B", "B"], "cartesian_positions_angstrom": [[-3.836, 3.854, -15.076], [2.308, 5.391, -15.096], [-6.14, 6.167, -15.09], [-8.45, 8.475, -15.08], [-6.92, 14.628, -15.078], [-1.406, 3.978, -15.075], [-2.423, 7.58, -15.073], [-6.014, 8.604, -15.07], [2.183, 2.956, -15.072], [-3.711, 6.296, -15.072], [-0.122, 5.264, -15.074], [-4.726, 9.884, -15.07], [0.894, 1.676, -15.07], [-8.328, 10.909, -15.068], [-7.043, 12.192, -15.068], [0.39, 3.478, -13.566], [-4.219, 8.085, -13.56], [-1.789, 8.218, -13.506], [-2.041, 3.338, -13.505], [-8.98, 10.277, -13.511], [-6.393, 12.823, -13.51], [-4.363, 5.67, -13.506], [0.532, 5.888, -13.506], [-6.649, 7.957, -13.49], [2.819, 3.603, -13.491], [0.229, 1.04, -13.497], [-4.062, 10.521, -13.497], [-1.915, 5.779, -13.528], [-6.509, 10.384, -13.514], [-8.863, 12.716, -13.525], [-3.837, 3.857, -12.084], [-8.421, 8.5, -12.038], [-6.953, 14.599, -12.04], [-7.101, 12.197, -11.999], [-8.276, 10.905, -11.999], [-2.462, 7.611, -11.965], [-1.367, 3.946, -11.965], [-6.132, 6.159, -11.98], [2.129, 2.975, -11.965], [-5.961, 8.585, -11.962], [2.3, 5.396, -11.983], [-0.172, 5.252, -11.957], [-3.658, 6.307, -11.956], [0.931, 1.698, -11.973], [-4.761, 9.862, -11.971], [0.402, 3.472, -10.556], [-4.233, 8.089, -10.557], [-0.04, 6.091, -10.091], [-3.797, 5.468, -10.09], [-4.15, 10.71, -10.11], [0.318, 0.848, -10.115], [-7.538, 12.807, -10.004], [-7.834, 10.281, -10.003], [-1.756, 1.852, -9.102], [-2.08, 9.689, -9.097], [-9.501, 13.399, -8.852], [-5.873, 9.686, -8.852], [-1.917, 5.772, -8.75], [-9.61, 9.62, -8.66], [1.898, 3.854, -7.581], [-5.74, 7.69, -7.582], [-1.877, 3.766, -7.534], [-1.966, 7.774, -7.531], [-5.695, 11.522, -7.372], [-9.683, 11.563, -7.371], [-7.616, 7.683, -6.098], [-7.69, 11.54, -6.1], [-3.844, 3.847, -6.171], [-3.854, 7.703, -6.139], [-11.611, 11.55, -6.099], [0.01, 3.837, -6.14], [-7.693, 9.616, -4.76], [-7.693, 13.462, -4.76], [-3.846, 5.77, -4.76], [-3.846, 9.616, -4.76], [0.0, 1.923, -4.76], [0.0, 5.77, -4.76], [-5.77, 5.77, -3.4], [-5.77, 9.616, -3.4], [-1.923, 1.923, -3.4], [-1.923, 5.77, -3.4], [-9.616, 9.616, -3.4], [-9.616, 13.462, -3.4], [-5.77, 7.693, -2.04], [-5.77, 11.539, -2.04], [-1.923, 3.846, -2.04], [-1.923, 7.693, -2.04], [-9.616, 11.539, -2.04], [1.923, 3.846, -2.04], [-3.846, 3.846, -0.68], [-3.846, 7.693, -0.68], [-11.539, 11.539, -0.68], [0.0, 3.846, -0.68], [-7.693, 7.693, -0.68], [-7.693, 11.539, -0.68], [-3.846, 5.77, 0.68], [-3.846, 9.616, 0.68], [0.0, 1.923, 0.68], [0.0, 5.77, 0.68], [-7.693, 9.616, 0.68], [-7.693, 13.462, 0.68], [-1.923, 1.923, 2.04], [-1.923, 5.77, 2.04], [-9.616, 9.616, 2.04], [-9.616, 13.462, 2.04], [-5.77, 5.77, 2.04], [-5.77, 9.616, 2.04], [-1.923, 3.846, 3.4], [-1.923, 7.693, 3.4], [-9.616, 11.539, 3.4], [1.923, 3.846, 3.4], [-5.77, 7.693, 3.4], [-5.77, 11.539, 3.4], [-11.539, 11.539, 4.76], [0.0, 3.846, 4.76], [-7.693, 7.693, 4.76], [-7.693, 11.539, 4.76], [-3.846, 3.846, 4.76], [-3.846, 7.693, 4.76], [-0.012, 1.935, 6.095], [-0.026, 5.771, 6.146], [-7.669, 9.604, 6.104], [-7.708, 13.464, 6.092], [-3.857, 5.754, 6.162], [-3.836, 9.602, 6.136], [-5.768, 13.437, 7.402], [1.905, 1.974, 7.437], [-1.916, 1.9, 7.465], [-5.762, 9.542, 7.493], [-5.788, 5.757, 7.556], [-1.945, 5.751, 7.562], [-9.636, 11.55, 8.675], [-5.768, 11.501, 8.745], [1.982, 3.859, 8.876], [-1.886, 3.761, 8.874], [-2.028, 7.696, 8.95], [-5.813, 7.662, 8.992], [-7.739, 11.576, 9.98], [-0.018, 7.631, 10.16], [-11.415, 11.48, 10.186], [0.082, 3.71, 10.261], [-7.828, 7.803, 10.276], [-3.965, 7.832, 10.503], [-7.592, 13.35, 11.45], [-8.074, 9.825, 11.448], [-0.203, 5.703, 11.495], [-3.611, 5.685, 11.492], [-5.051, 9.906, 11.522], [0.716, 1.749, 11.537], [-2.418, 9.98, 11.968], [2.174, 5.398, 12.405], [-9.174, 10.286, 13.313], [-6.639, 12.927, 13.308], [-4.48, 5.57, 13.366], [-4.206, 10.529, 13.372], [-4.341, 8.05, 13.39], [-1.941, 8.216, 13.392], [-6.769, 7.878, 13.371], [0.395, 5.914, 13.471], [-2.158, 3.309, 13.477], [0.203, 3.433, 13.473], [-2.01, 5.737, 13.491], [-9.021, 12.682, 13.478], [-6.655, 10.353, 13.487], [-4.75, 12.299, 14.898], [-7.195, 12.158, 14.884], [-8.474, 10.878, 14.9], [-3.847, 6.267, 14.916], [-0.128, 7.67, 14.954], [-4.856, 9.813, 14.907], [2.042, 2.915, 14.9], [-6.144, 8.556, 14.902], [-2.562, 7.545, 14.925], [0.733, 1.627, 14.911], [-7.063, 14.594, 14.985], [-2.423, 9.973, 14.976], [-0.255, 5.231, 14.985], [-1.523, 3.949, 14.98], [2.148, 5.35, 15.035], [-6.564, 12.805, 16.448], [-9.129, 10.241, 16.452], [-4.234, 10.484, 16.474], [-4.492, 5.62, 16.495], [-6.8, 7.926, 16.477], [2.681, 3.55, 16.492], [0.113, 0.994, 16.496], [-1.931, 8.18, 16.498], [0.39, 5.863, 16.516], [-2.173, 3.301, 16.522], [-4.358, 8.043, 16.503], [-6.67, 10.36, 16.497], [-2.068, 5.748, 16.517], [-8.99, 12.663, 16.502], [0.262, 3.421, 16.522], [-4.764, 12.281, 17.998], [-7.062, 14.583, 18.037], [2.183, 5.347, 18.087], [-0.127, 7.666, 18.033], [-2.446, 9.979, 18.054], [-6.166, 8.565, 18.03], [-8.476, 10.861, 18.029], [0.764, 1.63, 18.052], [-1.54, 3.941, 18.057], [-3.857, 6.262, 18.047], [-4.877, 9.842, 18.029], [-7.191, 12.152, 18.026], [2.048, 2.91, 18.055], [-0.263, 5.23, 18.056], [-2.57, 7.541, 18.051], [-6.679, 10.356, 19.585], [-8.98, 12.653, 19.587], [0.249, 3.427, 19.592], [-2.061, 5.746, 19.604], [-4.364, 8.048, 19.591], [-4.244, 10.485, 19.585], [-6.545, 12.788, 19.578], [2.695, 3.55, 19.599], [0.379, 5.866, 19.598], [-1.927, 8.18, 19.594], [-6.81, 7.928, 19.586], [-9.112, 10.22, 19.579], [0.121, 0.982, 19.599], [-2.186, 3.306, 19.598], [-4.498, 5.614, 19.592], [-4.762, 12.276, 21.148], [-7.055, 14.575, 21.133], [2.169, 5.355, 21.16], [-0.134, 7.666, 21.13], [-2.441, 9.973, 21.153], [-6.164, 8.561, 21.138], [-8.468, 10.859, 21.131], [0.761, 1.631, 21.139], [-1.544, 3.942, 21.141], [-3.851, 6.253, 21.14], [-4.882, 9.844, 21.139], [-7.191, 12.146, 21.134], [2.046, 2.914, 21.138], [-0.262, 5.225, 21.142], [-2.571, 7.539, 21.14]]}}, {"contact_face": "(0001)", "contact_strains_percent": [5.6, 1.6], "area_angstrom2": 44.4, "formula": "B40Si48Ta25", "electron_barrier_eV": 0.49, "hole_barrier_eV": 0.62, "interface_energy_J_per_m2": 1.14, "k_mesh": [6, 4, 1], "largest_force_eV_per_angstrom": 0.065, "relaxation_settled": true, "thickest_mixed_layer_angstrom": 0.0, "contact_atoms": 65, "contact_atoms_over_3.6_angstrom_from_the_semiconductors": 51, "structure_from_the_learned_potential": {"lattice_angstrom": [[3.846, 3.846, 0.0], [-7.693, 3.846, 0.0], [-2.31, 0.38, 36.83]], "species": ["Ta", "Ta", "Ta", "Ta", "Ta", "B", "B", "B", "B", "B", "B", "B", "B", "B", "B", "Ta", "Ta", "Ta", "Ta", "Ta", "Si", "Si", "Si", "Si", "Si", "Si", "Si", "Si", "Si", "Si", "Si", "Si", "Si", "Si", "Si", "Si", "Si", "Si", "Si", "Si", "Si", "Si", "Si", "Si", "Si", "Si", "Si", "Si", "Si", "Si", "Si", "Si", "Si", "Si", "Si", "Si", "Si", "Si", "Si", "Si", "Si", "Si", "Si", "Si", "Si", "Si", "Si", "Si", "Ta", "Ta", "Ta", "Ta", "Ta", "B", "B", "B", "B", "B", "B", "B", "B", "B", "B", "Ta", "Ta", "Ta", "Ta", "Ta", "B", "B", "B", "B", "B", "B", "B", "B", "B", "B", "Ta", "Ta", "Ta", "Ta", "Ta", "B", "B", "B", "B", "B", "B", "B", "B", "B", "B"], "cartesian_positions_angstrom": [[-4.217, 4.229, -15.181], [-3.461, 7.325, -15.18], [-1.136, 4.992, -15.16], [1.151, 2.715, -15.16], [-1.916, 1.93, -15.149], [-4.746, 6.034, -13.575], [-2.932, 5.522, -13.575], [-6.014, 4.764, -13.56], [-5.51, 2.946, -13.561], [-3.697, 2.43, -13.552], [-0.134, 1.434, -13.551], [2.433, 4.0, -13.519], [-2.419, 3.711, -13.521], [-0.626, 3.218, -13.48], [0.643, 4.492, -13.48], [-4.2, 4.23, -12.09], [-3.477, 7.327, -12.09], [1.184, 2.644, -12.024], [-1.167, 5.065, -12.024], [-1.915, 1.932, -11.947], [-3.837, 2.593, -10.109], [0.004, 1.275, -10.109], [-3.846, 5.781, -10.06], [-1.916, 1.926, -8.892], [-1.853, 5.744, -8.834], [1.863, 1.954, -8.824], [-1.844, 3.833, -7.489], [-5.769, 3.846, -7.486], [1.85, 3.869, -7.489], [-3.821, 3.848, -6.148], [3.823, 3.846, -6.146], [0.003, 3.847, -6.079], [-3.846, 5.77, -4.76], [0.0, 1.923, -4.76], [0.0, 5.77, -4.76], [-1.923, 1.923, -3.4], [-1.923, 5.77, -3.4], [1.923, 1.923, -3.4], [-1.923, 3.846, -2.04], [-5.77, 3.846, -2.04], [1.923, 3.846, -2.04], [3.846, 3.846, -0.68], [0.0, 3.846, -0.68], [-3.846, 3.846, -0.68], [0.0, 1.923, 0.68], [0.0, 5.77, 0.68], [-3.846, 5.77, 0.68], [-1.923, 5.77, 2.04], [1.923, 1.923, 2.04], [-1.923, 1.923, 2.04], [-5.77, 3.846, 3.4], [1.923, 3.846, 3.4], [-1.923, 3.846, 3.4], [0.0, 3.846, 4.76], [-3.846, 3.846, 4.76], [0.0, 0.0, 4.76], [0.023, 5.77, 6.148], [-3.874, 5.768, 6.147], [-0.003, 1.923, 6.078], [1.845, 1.936, 7.485], [-1.849, 1.904, 7.49], [-1.926, 5.764, 7.485], [-5.834, 3.869, 8.827], [-1.86, 3.816, 8.835], [1.923, 3.841, 8.887], [-3.852, 3.846, 10.061], [-3.855, 7.032, 10.105], [0.009, 4.502, 10.107], [1.929, 3.848, 11.944], [-6.511, 4.558, 12.019], [-1.173, 3.132, 12.018], [-3.48, 5.396, 12.086], [-4.207, 2.296, 12.087], [0.639, 2.559, 13.478], [-0.63, 1.286, 13.479], [-5.263, 5.914, 13.519], [-2.422, 1.778, 13.52], [-3.984, 7.195, 13.548], [0.146, 4.343, 13.549], [-1.667, 4.859, 13.56], [-2.172, 6.679, 13.56], [-2.936, 3.589, 13.573], [-4.749, 4.102, 13.573], [1.928, 3.845, 15.146], [-6.545, 4.631, 15.156], [-1.138, 3.06, 15.156], [-3.464, 5.393, 15.178], [-4.22, 2.297, 15.178], [-4.744, 4.102, 16.791], [-1.664, 4.866, 16.791], [0.646, 2.564, 16.786], [-3.972, 7.182, 16.79], [-2.431, 1.791, 16.788], [-2.173, 6.675, 16.791], [-2.939, 3.592, 16.791], [-0.636, 1.285, 16.786], [-5.252, 5.904, 16.79], [0.135, 4.359, 16.789], [-6.535, 4.618, 18.414], [-3.455, 5.385, 18.414], [-1.149, 3.078, 18.413], [1.927, 3.849, 18.411], [-4.224, 2.307, 18.415], [-4.738, 4.1, 20.039], [-1.662, 4.873, 20.042], [0.641, 2.565, 20.037], [-3.972, 7.176, 20.037], [-2.433, 1.798, 20.039], [-2.172, 6.668, 20.038], [-2.943, 3.594, 20.042], [-0.634, 1.291, 20.038], [-5.247, 5.902, 20.037], [0.133, 4.366, 20.04]]}, "structure_relaxed_in_r2scan": {"lattice_angstrom": [[3.846, 3.846, 0.0], [-7.693, 3.846, 0.0], [-2.308, 0.377, 36.78]], "species": ["Ta", "Ta", "Ta", "Ta", "Ta", "B", "B", "B", "B", "B", "B", "B", "B", "B", "B", "Ta", "Ta", "Ta", "Ta", "Ta", "Si", "Si", "Si", "Si", "Si", "Si", "Si", "Si", "Si", "Si", "Si", "Si", "Si", "Si", "Si", "Si", "Si", "Si", "Si", "Si", "Si", "Si", "Si", "Si", "Si", "Si", "Si", "Si", "Si", "Si", "Si", "Si", "Si", "Si", "Si", "Si", "Si", "Si", "Si", "Si", "Si", "Si", "Si", "Si", "Si", "Si", "Si", "Si", "Ta", "Ta", "Ta", "Ta", "Ta", "B", "B", "B", "B", "B", "B", "B", "B", "B", "B", "Ta", "Ta", "Ta", "Ta", "Ta", "B", "B", "B", "B", "B", "B", "B", "B", "B", "B", "Ta", "Ta", "Ta", "Ta", "Ta", "B", "B", "B", "B", "B", "B", "B", "B", "B", "B"], "cartesian_positions_angstrom": [[-4.228, 4.234, -15.181], [-3.456, 7.319, -15.178], [-1.148, 4.999, -15.16], [1.16, 2.711, -15.162], [-1.922, 1.93, -15.151], [-4.746, 6.034, -13.557], [-2.932, 5.518, -13.556], [-6.012, 4.764, -13.536], [-5.514, 2.943, -13.535], [-3.704, 2.428, -13.542], [-0.131, 1.434, -13.543], [2.442, 4.007, -13.519], [-2.432, 3.7, -13.519], [-0.628, 3.217, -13.474], [0.638, 4.49, -13.475], [-4.183, 4.231, -12.097], [-3.496, 7.323, -12.098], [1.181, 2.66, -12.035], [-1.166, 5.045, -12.035], [-1.919, 1.928, -11.968], [-3.827, 2.575, -10.129], [-0.01, 1.286, -10.13], [-3.847, 5.774, -10.044], [-1.92, 1.926, -8.898], [-1.846, 5.741, -8.825], [1.853, 1.96, -8.82], [-1.844, 3.822, -7.484], [-5.768, 3.849, -7.479], [1.847, 3.878, -7.482], [-3.817, 3.846, -6.146], [3.819, 3.848, -6.146], [0.001, 3.847, -6.07], [-3.846, 5.77, -4.76], [0.0, 1.923, -4.76], [0.0, 5.77, -4.76], [-1.923, 1.923, -3.4], [-1.923, 5.77, -3.4], [1.923, 1.923, -3.4], [-1.923, 3.846, -2.04], [-5.77, 3.846, -2.04], [1.923, 3.846, -2.04], [3.846, 3.846, -0.68], [0.0, 3.846, -0.68], [-3.846, 3.846, -0.68], [0.0, 1.923, 0.68], [0.0, 5.77, 0.68], [-3.846, 5.77, 0.68], [-1.923, 5.77, 2.04], [1.923, 1.923, 2.04], [-1.923, 1.923, 2.04], [-5.77, 3.846, 3.4], [1.923, 3.846, 3.4], [-1.923, 3.846, 3.4], [0.0, 3.846, 4.76], [-3.846, 3.846, 4.76], [0.0, 0.0, 4.76], [0.029, 5.769, 6.147], [-3.874, 5.77, 6.148], [0.001, 1.923, 6.072], [1.847, 1.949, 7.487], [-1.844, 1.896, 7.486], [-1.922, 5.768, 7.482], [-5.841, 3.876, 8.828], [-1.847, 3.813, 8.828], [1.925, 3.847, 8.903], [-3.842, 3.848, 10.051], [-3.86, 7.049, 10.138], [0.018, 4.491, 10.138], [1.926, 3.848, 11.978], [-6.518, 4.578, 12.046], [-1.171, 3.118, 12.046], [-3.502, 5.391, 12.106], [-4.188, 2.3, 12.108], [0.637, 2.56, 13.486], [-0.63, 1.287, 13.486], [-5.252, 5.923, 13.53], [-2.434, 1.77, 13.53], [-3.98, 7.194, 13.552], [0.14, 4.343, 13.555], [-1.671, 4.86, 13.547], [-2.17, 6.68, 13.546], [-2.938, 3.589, 13.567], [-4.751, 4.105, 13.567], [1.931, 3.847, 15.163], [-6.536, 4.624, 15.172], [-1.152, 3.066, 15.174], [-3.455, 5.389, 15.193], [-4.228, 2.304, 15.19], [-4.749, 4.102, 16.786], [-1.666, 4.87, 16.784], [0.641, 2.562, 16.773], [-3.974, 7.18, 16.782], [-2.438, 1.793, 16.784], [-2.169, 6.672, 16.783], [-2.937, 3.587, 16.787], [-0.632, 1.284, 16.776], [-5.248, 5.898, 16.78], [0.138, 4.36, 16.781], [-6.536, 4.612, 18.395], [-3.455, 5.388, 18.401], [-1.149, 3.077, 18.398], [1.932, 3.845, 18.39], [-4.23, 2.309, 18.406], [-4.743, 4.102, 20.014], [-1.667, 4.87, 20.018], [0.638, 2.567, 20.008], [-3.976, 7.174, 20.011], [-2.436, 1.794, 20.014], [-2.171, 6.667, 20.013], [-2.94, 3.592, 20.021], [-0.632, 1.285, 20.011], [-5.242, 5.898, 20.009], [0.139, 4.362, 20.011]]}}], "notes_on_the_results": {"notes": ["the search could add or remove atoms at the chemical potentials given, as if from a reservoir, and the interface energy includes what that gained; had the two crystals been their only source, with pure elements left over, the same cells would give 2.29 J/m², or less if those elements reacted in turn"]}, "run_times": ["structure search with the learned potential PET-MAD, 7 runs (113 to 240 atoms): 460 to 1,244 s each on 16 vCPUs (AMD EPYC, Intel Xeon).", "r²SCAN relaxation in our DFT code, 3 runs (113 to 239 atoms): 91 to 467 s each on 16 vCPUs (AMD EPYC, Intel Xeon).", "r²SCAN single point in our DFT code (194 atoms): 502 s on 16 vCPUs (AMD EPYC).", "r²SCAN single point in our DFT code, 2 runs (113 to 239 atoms): 77 to 205 s each on 16 vCPUs (AMD EPYC)."]}